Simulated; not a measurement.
{"formula": "Rh2TaGe", "space_group": "I4/mmm", "property": "orbital make-up of the electronic states", "method": {"name": "r²SCAN, with Löwdin's projections of the states", "program": "our DFT code", "known_error": "In our tests on 61 crystals, our DFT code and VASP agreed within 0.05 eV on a centre and 1 point on a share nine times in ten, but another choice of orbitals often changes a share by 10 to 60% of itself, and typically moves a centre by 0.1 eV, or by 0.3 for an early metal's d and 0.7 for a metal's p."}, "notes": ["Our DFT code projects the states on free atoms' orbitals, made orthogonal by Löwdin's method, and our own script averages over energy, so counts and shares are approximate.", "A shell's centre is the mean energy of the middle 80% of its filled states, over all its element's atoms, and its marks are the means around their 10% and 90% points. Its count includes its share of the bonds, so a formally empty shell has one too.", "Energies are from the Fermi level, and states are counted down to −12 eV, or −17 for Ta 5d, Ge 4s and Ge 4p. A shell may have gaps between its marks, so its centre is a mean and needn't be a level. Weight in a distant band can pull a mark far out, and the centre too.", "Densities of states are of both spins, and are converged to about 5%, except beside narrow peaks and in dips. Those at the Fermi level are averaged over about 0.1 eV, so beside a steep edge they take in its tail.", "The rest of the states lies in shells that aren't named, such as most elements' outer s, or in no orbital, as between the atoms. Most metals' empty p shells aren't projected on, so their neighbours' counts and shares take in part of that weight.", "These states are calculated without spin–orbit coupling, which would split Ta 5d."], "values": {"filled_shells": {"Rh 4d": {"electrons_per_atom": 8.3, "centre_eV": -3.31, "lower_mark_eV": -5.5, "upper_mark_eV": -1.3}, "Ta 5d": {"electrons_per_atom": 3.9, "centre_eV": -3.59, "lower_mark_eV": -6.8, "upper_mark_eV": -0.9}, "Ge 4s": {"electrons_per_atom": 1.3, "centre_eV": -10.17, "lower_mark_eV": -11.3, "upper_mark_eV": -4.4}, "Ge 4p": {"electrons_per_atom": 2.9, "centre_eV": -4.62, "lower_mark_eV": -6.8, "upper_mark_eV": -1.3}}, "states_at_the_fermi_level_per_eV_per_atom": 0.52, "mean_states_per_eV_per_atom_in_ranges_from_the_fermi_level": {"−1.5 to 0 eV": 0.49, "−0.3 to 0 eV": 0.64, "0 to 0.3 eV": 0.42, "0 to 1.5 eV": 0.68}, "shares_at_the_fermi_level_percent": {"Rh 4d": 52, "Ta 5d": 30, "Ge 4p": 11, "Ge 4s": 2, "the rest": 5}, "states_at_the_fermi_level_per_eV_per_atom_of_its_element": {"Rh 4d": 0.54, "Ta 5d": 0.62, "Ge 4s": 0.041, "Ge 4p": 0.23}}, "structure": {"cell": {"a": 3.911, "c": 7.69}, "sites": [["Rh", "4d", 0, 0.5, 0.25], ["Ta", "2a", 0, 0, 0], ["Ge", "2b", 0, 0, 0.5]], "relaxed_in": "r²SCAN", "starting_structure": "a calculated one from the Alexandria database"}, "ground_state": {"method": "r²SCAN", "program": "our DFT code", "energy_above_hull_meV_per_atom": 70, "magnetic_order": "none"}, "notes_on_the_results": {"notes": ["Within 1.5 eV of the Fermi level the density of states, per eV and atom and averaged over about 0.1 eV, is highest (1.07) at +1.35 eV. Within 1.5 eV of the Fermi level it is lowest (0.19) at −0.60 eV."]}, "run_times": {"this_property": ["Our DFT code, r²SCAN single point with density of states (4 atoms, 10×10×10 k-mesh, 19×19×19 k-mesh for the density of states): 24 s on 4 vCPUs (AMD EPYC)."]}}